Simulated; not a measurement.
{"formula": "Na4LaNp3Se8", "space_group": "R-3m", "property": "orbital make-up of the electronic states", "method": {"name": "r²SCAN+rVV10, with Löwdin's projections of the states", "program": "our DFT code", "known_error": "In our tests on 61 crystals, our DFT code and VASP agreed within 0.05 eV on a centre and 1 point on a share nine times in ten, but another choice of orbitals often changes a share by 10 to 60% of itself, and typically moves a centre by 0.1 eV, or by 0.3 for an early metal's d and 0.7 for a metal's p."}, "notes": ["Our DFT code projects the states on free atoms' orbitals, made orthogonal by Löwdin's method, and our own script averages over energy, so counts and shares are approximate.", "A shell's centre is the mean energy of the middle 80% of its filled states, over all its element's atoms, and its marks are the means around their 10% and 90% points. Its count includes its share of the bonds, so a formally empty shell has one too.", "In reality the 5f states of Np are much changed by spin–orbit coupling and by correlation, which are left out, so their figures are only a rough guide.", "The shares of the highest filled and the lowest empty state are means over any states that are degenerate with them. Those within 0.3 eV can differ, since a flatter band nearby can outweigh that state.", "The rest of the states lies in shells that aren't named, such as most elements' outer s, or in no orbital, as between the atoms. Most metals' empty p shells aren't projected on, so their neighbours' counts and shares take in part of that weight.", "The d shells of La and Np are wide enough to take in part of the neighbours' states, so their weight in the filled states can be too high.", "The f shell of La is empty in the free atom, so its count is mixed in from other states, and its weight in the filled states depends much on the projection.", "These states are calculated without spin–orbit coupling, which would split Se 4p, and could mix or swap the make-up of the band edges.", "The remaining notes are on the crystal's structure and ground state.", "A partly filled 5f shell has several states in r²SCAN, and a calculation can end in one that is up to 0.1 eV per atom above the lowest, with another gap and another ranking of the magnetic orders.", "The ground state's moments on neptunium are the spins alone, without the orbital moments that spin–orbit coupling brings. The real moments on neptunium, and their order, may be quite different, or they may vanish.", "r²SCAN puts the filled 5f levels of neptunium too high and the empty ones too low, so the real gap may be much wider than r²SCAN's.", "The ground state's two gaps alone don't show whether spin–orbit coupling has inverted the bands.", "With spin–orbit coupling a gap in r²SCAN+rVV10 is usually too narrow, unless the bands are inverted, so it needn't be nearer the real one than the gap without.", "r²SCAN+rVV10 can choose the wrong magnetic order, or give one to a crystal that really has none."], "caution": "The crystal's structure or ground state is in some doubt; see the notes after the results.", "structure": {"cell": {"a": 8.541, "c": 20.499}, "sites": [["Na", "3a", 0, 0, 0], ["Na", "9e", 0.5, 0, 0], ["La", "3b", 0, 0, 0.5], ["Np", "9d", 0.5, 0, 0.5], ["Se", "6c", 0, 0, 0.2455], ["Se", "18h", 0.1644, 0.8356, 0.0866]], "relaxed_in": "r²SCAN+rVV10", "starting_structure": "a calculated one from the Alexandria database"}, "values": {"filled_shells": {"La 5d": {"electrons_per_atom": 1.8, "centre_eV": null, "lower_mark_eV": null, "upper_mark_eV": -2.0}, "La 4f": {"electrons_per_atom": 0.2, "centre_eV": -2.17, "lower_mark_eV": -3.3, "upper_mark_eV": -0.9}, "Np 6d": {"electrons_per_atom": 1.9, "centre_eV": null, "lower_mark_eV": null, "upper_mark_eV": -2.2}, "Np 5f": {"electrons_per_atom": 4.2, "centre_eV": -0.68, "lower_mark_eV": -2.0, "upper_mark_eV": -0.3}, "Se 4p": {"electrons_per_atom": 4.7, "centre_eV": -2.86, "lower_mark_eV": -4.0, "upper_mark_eV": -2.0}}, "shares_within_0.3_eV_of_the_valence_band_top_percent": {"Np 5f": 76, "Se 4p": 18, "Np 6d": 3, "La 5d": 1, "the rest": 1}, "shares_within_0.3_eV_of_the_conduction_band_bottom_percent": {"Np 6d": 55, "La 5d": 17, "Se 4p": 10, "Np 5f": 9, "La 4f": 1, "the rest": 9}, "shares_of_the_highest_filled_state_percent": {"Np 5f": 72, "Se 4p": 26, "La 4f": 1, "the rest": 1}, "shares_of_the_lowest_empty_state_percent": {"Np 6d": 66, "La 5d": 17, "Se 4p": 9, "the rest": 8}, "other_spins_edge_below_the_valence_band_top_eV": 1.66, "other_spins_edge_above_the_conduction_band_bottom_eV": 0.44, "top_and_bottom_have_opposite_spins": false}, "ground_state": {"method": "r²SCAN+rVV10", "program": "our DFT code", "energy_above_hull_meV_per_atom": 0, "magnetic_order": "ferromagnetic", "kind_of_order_is_decided_in_this_method": false}, "notes_on_the_results": {"notes": ["Part of La 5d lies far down, among the s bands, which pull its lower mark down to −11.3 eV, and can pull its centre too, which comes out at −3.79 eV, so neither is given as a value.", "Part of Np 6d lies far down, among the s bands, which pull its lower mark down to −12.8 eV, and can pull its centre too, which comes out at −4.22 eV, so neither is given as a value.", "Energies are from the valence-band top, and states are counted down to −12 eV, or −17 for La 5d, Np 6d and Se 4p. A shell may have gaps between its marks, so its centre is a mean and needn't be a level. Weight in a distant band can pull a mark far out, and the centre too.", "The remaining notes are on the crystal's structure and ground state.", "The magnetic order is undecided, since the lowest states are too close to rank with confidence.", "The gap depends on the order: in r²SCAN+rVV10 and on the same k-points, another state, with opposed spins and no net moment, has a gap that is 0.16 eV wider."]}, "run_times": {"this_property": ["Our DFT code, r²SCAN+rVV10 single point with density of states (16 atoms, 5×5×5 k-mesh, 8×8×8 k-mesh for the density of states, spin-polarised): 3.6 min on 16 vCPUs (Intel Xeon)."]}}